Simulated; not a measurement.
{"formula": "Ba2FeO4", "space_group": "I4/mmm", "property": "Bader charges", "method": {"name": "r²SCAN+U (U = 2.5 eV on Fe), with Bader's analysis of the density", "program": "our DFT code", "known_error": "In our tests on over 100 crystals, our DFT code's and VASP's mean charges of an element differed by 0.01 e in the median, and by about 0.3 e at most, in perchlorates, where our DFT code's match a calculation with all the electrons."}, "notes": ["A Bader charge is not an oxidation state: in a salt it's usually smaller, and in an alloy it also counts how the atoms share the space.", "Our own script averages the atoms' charges, and gives any maximum of the density on a bond between two like atoms of a non-metal or metalloid to those atoms.", "Electrons between the atoms, as in an electride, count as an atom's unless the density has a maximum there.", "The remaining notes are on the crystal's structure and ground state.", "r²SCAN+U can choose the wrong magnetic order, or give one to a crystal that really has none."], "caution": "The crystal's structure or ground state is in some doubt; see the notes after the results.", "values": {"mean_charges_e": {"Ba": 1.55, "Fe": 1.92, "O": -1.25}, "mean_basin_volumes_Å3": {"Ba": 22.8, "Fe": 7.0, "O": 13.2}}, "structure": {"cell": {"a": 4.017, "c": 13.054}, "sites": [["Ba", "4e", 0, 0, 0.3578], ["Fe", "2a", 0, 0, 0], ["O", "4c", 0, 0.5, 0], ["O", "4e", 0, 0, 0.1467]], "relaxed_in": "r²SCAN+U (U = 2.5 eV on Fe)", "starting_structure": "a calculated one from the Alexandria database"}, "ground_state": {"method": "r²SCAN+U", "program": "our DFT code", "energy_above_hull_meV_per_atom": 9, "magnetic_order": "ferromagnetic", "kind_of_order_is_decided_in_this_method": false}, "notes_on_the_results": {"notes": ["The remaining notes are on the crystal's structure and ground state.", "The crystal lies 9 meV per atom above another structure of this formula, one from our own calculations in space group Cmce.", "The magnetic order is undecided, since the lowest states are too close to rank with confidence.", "The Fe ions lie on a symmetry axis and, by a rough count from the net moment, may have their d level partly filled, and no run started from a Jahn–Teller distortion that alternates from ion to ion. So r²SCAN+U could have missed a gap that needs such a distortion, or an order of the orbitals or charges.", "The crystal comes out as a metal with its U, which suits insulators: a U favours moments, and an order of charges or orbitals that would open a gap can be missed."]}, "run_times": {"this_property": ["Our DFT code, r²SCAN+U single point with Bader charges (7 atoms, 1,152 k-points, spin-polarised): 48 s on 4 vCPUs (AMD EPYC)."]}}